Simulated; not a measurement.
{"formula": "YSe3O9", "space_group": "Cc", "property": "effective masses", "method": {"name": "r²SCAN without spin–orbit coupling or phonons, as the bare bands' conductivity masses, averaged over each edge's carriers at 300 K", "program": "The DFT code and BoltzTraP2 26.3.1"}, "notes": ["A carrier's mass is the harmonic mean over directions.", "The distance to the next band is the least at one k-point, among the states within 0.1 eV of the edge.", "A density-of-states mass is that of one band with both spins which would hold as many carriers.", "The moments are held in their order, which a real crystal may have lost at 300 K. Another order, even of nearly the same energy, can halve or double a heavy mass.", "Values are capped at 50 mₑ. A heavier mass is only rough, and the interpolation's noise can make it far too light.", "Coordinates of k are in the reciprocal axes of the conventional cell.", "The remaining notes are on the crystal's structure and ground state.", "r²SCAN can choose the wrong magnetic order, or give one to a crystal that really has none."], "caution": "Some of these results are doubtful; see the notes after them.", "structure": {"cell": {"a": 13.931, "b": 8.321, "c": 10.013, "beta": 126.84}, "sites": [["Y", "4a", 0, 0.236, 0], ["Se", "4a", 0.1406, 0.1256, 0.7893], ["Se", "4a", 0.2426, 0.4697, 0.7497], ["Se", "4a", 0.335, 0.0338, 0.6306], ["O", "4a", 0.0634, 0.1111, 0.8642], ["O", "4a", 0.131, 0.0564, 0.21], ["O", "4a", 0.1558, 0.3962, 0.8021], ["O", "4a", 0.1734, 0.3682, 0.1382], ["O", "4a", 0.2599, 0.3333, 0.652], ["O", "4a", 0.2908, 0.1248, 0.9645], ["O", "4a", 0.3706, 0.4691, 0.421], ["O", "4a", 0.4139, 0.0881, 0.292], ["O", "4a", 0.4351, 0.1292, 0.6224]], "relaxed_in": "r²SCAN", "starting_structure": "a calculated one from the Alexandria database"}, "values": {"electron_mass_mₑ": 25, "electron_masses_by_direction_mₑ": {"at 3° from c": 12, "along b": 48, "at 3° from the normal to the bc plane": "over 50"}, "electron_density_of_states_mass_mₑ": 10, "effective_density_of_conduction_states_at_300_K_per_cm3": 8.2e+20, "conduction_bottom_at": "near k = (0, 0.73, 0)", "distance_to_the_next_conduction_band_of_its_spin_eV": 0.0, "distance_to_the_conduction_bottom_of_the_other_spin_eV": 3.19, "hole_mass_mₑ": 13, "hole_masses_by_direction_mₑ": {"along b": 8.0, "at 2° from c": 13, "at 2° from the normal to the bc plane": 40}, "hole_density_of_states_mass_mₑ": 7.6, "effective_density_of_valence_states_at_300_K_per_cm3": 5.2e+20, "valence_top_at": "zone-boundary point k = (1, 0, 0)", "distance_to_the_next_valence_band_of_its_spin_eV": 0.0, "distance_to_the_valence_top_of_the_other_spin_eV": 0.21}, "ground_state": {"method": "r²SCAN", "program": "dft", "energy_above_hull_meV_per_atom": 127, "magnetic_order": "ferromagnetic", "kind_of_order_is_decided_in_this_method": false}, "notes_on_the_results": {"notes": ["Electrons, whose edge lies at a point near k = (0, 0.73, 0): 12.5 mₑ at 3° from c, 48.1 along b and 59 at 3° from the normal to the bc plane, with a harmonic mean of 25.5. Their density-of-states mass, that of one band with both spins which would hold as many carriers as all their valleys do, is 10.2 mₑ. At the edge's own wavevector, the next band of its spin lies 0.14 eV higher. Among the states within 0.1 eV of the edge, that vertical distance falls to zero. The other spin's edge lies about 3.19 eV higher.", "The gap of these bands, 0.97 eV, is well under HSE06's, 1.91, so their edges may be other states than the real ones, or have other shapes.", "The remaining notes are on the crystal's structure and ground state.", "The magnetic order is undecided, since the lowest states are too close to rank with confidence.", "The gap depends on the order: in r²SCAN and on the same k-points, another state, with opposed spins and no net moment, has a gap that is 0.07 eV wider.", "Where a spin is spread over several atoms, as here, the gap in r²SCAN was typically about half of HSE06's in our tests."], "on_the_method": {"known_error": "We have no test on magnets or on bands as narrow as its electrons' and holes', whose masses depend strongly on the functional, and whose real carriers often hop as small polarons."}}, "run_times": {"this_property": ["r²SCAN single point with band energies, 6 runs (26 atoms, 96 k-points, spin-polarised): from 33 s (bands at 1 k-point) to 3.8 min (bands at 320 k-points) on 16 vCPUs (AMD EPYC), summing to 11 min.", "BoltzTraP2, band interpolation and Boltzmann transport (26 atoms, 10 bands, 163 irreducible k-points): 5 s on 4 vCPUs (AMD EPYC).", "Together these used 3.0 vCPU-hours."]}}